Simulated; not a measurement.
{"formula": "Zr4VZn3", "space_group": "P4/mmm", "property": "relaxed structure and formation energy", "method": {"name": "r²SCAN", "program": "dft", "known_error": "On magnetic metals in our tests, it missed measured formation enthalpies by 0.08 eV per atom and volumes by 2% on average. Its competing phases and elements may have used any of our builds. Put on one zero, their energies agreed within 0.13 meV per atom in nine of ten, but about one magnetic run in fifty ended in another state."}, "notes": ["A learned potential took the relaxation's first steps, and DFT finished it. No distortion of lower symmetry was looked for, except any that an order of spins or orbitals brings, so the crystal may be unstable against one.", "The hull is built from a list of measured and predicted phases of these elements, in the same method. Most of those were relaxed by a learned potential and then loosely by DFT, which in a few left the potential's cell as it was.", "In our tests the cohesive energies of 22 transition metals missed by 0.4 eV per atom on average, and a compound carries its elements' errors in proportion.", "The states at the Fermi level are averaged over about 0.1 eV.", "A label such as Zr1 counts that element's sites, in the structure's order.", "The formation energy is relative to ω-Zr (lower in r²SCAN than its usual form), bcc V and hcp Zn.", "Our list of phases has no other structure of this formula, so none was compared.", "r²SCAN can give a metal moments that are too large, or that the real one lacks, and can choose the wrong order."], "values": {"formation_energy_eV_per_atom": -0.251, "energy_above_hull_meV_per_atom": 0, "cohesive_energy_eV_per_atom": 4.23, "band_gap_eV": 0.0, "states_at_fermi_level_per_eV_per_atom": 0.3, "unenhanced_sommerfeld_coefficient_mJ_per_K2_per_mol_of_atoms": 0.71, "density_g_per_cm3": 6.8, "volume_Å3_per_atom": 18.67, "magnetic_order": "antiferromagnetic", "kind_of_order_is_decided_in_this_method": true, "net_moment_μB_per_formula_unit": 0.0, "dimensions_of_bonding": 3, "is_polar": false, "nearest_neighbours_Å": {"Zr–Zn": 2.89, "Zr–V": 2.92}, "neighbours": {"Zr1": "4 Zn at 2.89 Å, 4 V at 2.92 Å and 6 Zr (1 at 3.31, 4 at 3.35 and 1 at 3.41 Å)", "Zr2": "8 Zn at 2.89 Å and 6 Zr (1 at 3.30, 1 at 3.31 and 4 at 3.35 Å)", "V": "8 Zr at 2.92 Å, 4 V at 3.35 Å and 2 Zn at 3.36 Å", "Zn1": "8 Zr at 2.89 Å and 6 Zn (2 at 3.31 and 4 at 3.35 Å)", "Zn2": "8 Zr at 2.89 Å, 5 Zn (1 at 3.31 and 4 at 3.35 Å) and 1 V at 3.36 Å"}, "lowest_mixture_of_other_formulas": [{"formula": "ZrZn", "space_group": "Pm-3m", "share_of_atoms": 0.75, "formation_energy_eV_per_atom": -0.322, "structure_is_from": "the Materials Project"}, {"formula": "V", "share_of_atoms": 0.125}, {"formula": "Zr", "share_of_atoms": 0.125}], "energy_above_that_mixture_meV_per_atom": -9}, "structure": {"cell": {"a": 3.346, "c": 13.336}, "sites": [["Zr", "2g", 0, 0, 0.1277], ["Zr", "2g", 0, 0, 0.3762], ["V", "1c", 0.5, 0.5, 0], ["Zn", "1d", 0.5, 0.5, 0.5], ["Zn", "2h", 0.5, 0.5, 0.2517]], "relaxed_in": "r²SCAN", "before_relaxation": {"source": "a calculated one from the Alexandria database", "space_group": "P4/mmm", "cell": {"a": 3.354, "c": 13.318}, "sites": [["Zr", "2g", 0, 0, 0.122], ["Zr", "2g", 0, 0, 0.3743], ["V", "1c", 0.5, 0.5, 0], ["Zn", "1d", 0.5, 0.5, 0.5], ["Zn", "2h", 0.5, 0.5, 0.2489]]}}, "run_times": {"relaxation_and_ground_state": ["The learned potential PET-OMat, first guess at the structure, which DFT may not use (8 atoms): 8 s on 4 vCPUs (AMD EPYC).", "r²SCAN single point, 8 runs: from 7 s (8 atoms, 288 k-points, light settings) to 34 s (8 atoms, 576 k-points, spin-polarised) on 4 vCPUs (AMD EPYC), summing to 2.7 min.", "r²SCAN single point, 6 runs (spin-polarised): from 8 s (16 atoms, 144 k-points, light settings) to 49 s (32 atoms, 256 k-points) on 16 vCPUs (AMD EPYC), summing to 2.6 min.", "r²SCAN relaxation, 4 runs (spin-polarised, 5 steps): from 12 s (8 atoms, 256 k-points) to 52 s (32 atoms, 81 k-points) on 16 vCPUs (AMD EPYC), summing to 1.8 min.", "r²SCAN single point with band energies, 4 runs (16 atoms, 512 k-points, spin-polarised): from 33 s (bands at 11 k-points) to 67 s (bands at 256 k-points) on 16 vCPUs (AMD EPYC), summing to 3.0 min.", "Together these used 2.1 vCPU-hours."]}}